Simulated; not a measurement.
{"formula": "Si2Te3S", "space_group": "Cm", "property": "Raman spectrum", "method": {"name": "harmonic modes at Γ, from force constants by displacements in r²SCAN+rVV10, and Born charges and Raman tensors by perturbation theory in r²SCAN, with Placzek's formula for a powder's areas at 532 nm and 300 K, off resonance", "program": "The DFT code, with our own scripts for the modes, their symmetries and their areas", "known_error": "In our tests on 40 insulators, half of 110 measured Raman lines were met within 1.4%, and nine in ten within 7%; the line of largest area was the one that is measured strongest in 8 of 10 crystals (whose spectra we took from memory), and no efficiency was set against a measured one."}, "notes": ["Strongest means of largest area. Widths aren't calculated, and a narrow line may stand taller.", "Only a few kinds of bond are examined in naming a mode's motion, so it may also stretch others.", "Polar modes are given at their transverse frequencies, with only the Raman area that is scattered within about 15 cm⁻¹ of those. Their longitudinal and oblique waves scatter at other frequencies, and are left out of the lines, the total and the shares.", "Stability away from Γ wasn't calculated.", "The values leave out spin–orbit coupling.", "The remaining notes are on the crystal's structure and ground state.", "Without spin–orbit coupling, a narrow gap in r²SCAN+rVV10 of a compound of Sb, Te, Hg or Tl can be too wide as well as too narrow."], "caution": "Some of these results are doubtful; see the notes after them.", "values": {"lines_allowed_by_symmetry": 15, "strongest_line_cm-1": 146, "strongest_line_percent_of_area": 34, "strongest_line_efficiency_1e-9_per_cm_per_sr": 6500, "total_efficiency_1e-9_per_cm_per_sr": 19000, "lines": [{"frequency_cm-1": 46, "symmetry": "A′", "area_percent_of_strongest": null, "kinetic_energy_and_motion": "Te 94%"}, {"frequency_cm-1": 70, "symmetry": "A′", "area_percent_of_strongest": 24, "kinetic_energy_and_motion": "Te 93%"}, {"frequency_cm-1": 86, "symmetry": "A″", "area_percent_of_strongest": 60, "kinetic_energy_and_motion": "Te 89%"}, {"frequency_cm-1": 86, "symmetry": "A′", "area_percent_of_strongest": 10, "kinetic_energy_and_motion": "Te 82%"}, {"frequency_cm-1": 97, "symmetry": "A″", "area_percent_of_strongest": 9, "kinetic_energy_and_motion": "Te 75%"}, {"frequency_cm-1": 127, "symmetry": "A′", "area_percent_of_strongest": 3, "kinetic_energy_and_motion": "S 78%, Te 21%"}, {"frequency_cm-1": 146, "symmetry": "A′", "area_percent_of_strongest": 100, "kinetic_energy_and_motion": "Te 92%"}, {"frequency_cm-1": 192, "symmetry": "A″", "area_percent_of_strongest": "<1", "kinetic_energy_and_motion": "S 37%, Te 34%, Si 29%"}, {"frequency_cm-1": 230, "symmetry": "A′", "area_percent_of_strongest": 64, "kinetic_energy_and_motion": "S 41%, Te 34%, Si 25%"}, {"frequency_cm-1": 305, "symmetry": "A″", "area_percent_of_strongest": 15, "kinetic_energy_and_motion": "Si 89%; turns Si₂S groups"}, {"frequency_cm-1": 323, "symmetry": "A″", "area_percent_of_strongest": 1, "kinetic_energy_and_motion": "Si 90%; turns Si₂S groups"}, {"frequency_cm-1": 381, "symmetry": "A′", "area_percent_of_strongest": "<1", "kinetic_energy_and_motion": "Si 85%; stretches Si–Te"}, {"frequency_cm-1": 421, "symmetry": "A″", "area_percent_of_strongest": "<1", "kinetic_energy_and_motion": "Si 56%, S 44%; stretches Si–S antisymmetrically"}, {"frequency_cm-1": 424, "symmetry": "A′", "area_percent_of_strongest": 5, "kinetic_energy_and_motion": "Si 89%; bends Si₂S groups"}, {"frequency_cm-1": 519, "symmetry": "A′", "area_percent_of_strongest": 3, "kinetic_energy_and_motion": "Si 61%, S 39%; stretches Si–S symmetrically"}], "optical_modes_by_where_symmetry_allows_them": {"Raman and infrared": "9A′ + 6A″"}, "mean_electronic_permittivity": 6.21}, "structure": {"cell": {"a": 11.691, "b": 6.172, "c": 6.511, "beta": 122.79}, "sites": [["Si", "4b", 0, 0.2403, 0], ["Te", "2a", 0.1334, 0, 0.366], ["Te", "2a", 0.3617, 0, 0.0793], ["Te", "2a", 0.6264, 0, 0.8926], ["S", "2a", 0.894, 0, 0.717]], "relaxed_in": "r²SCAN+rVV10", "starting_structure": "a calculated one from the Open Quantum Materials Database"}, "ground_state": {"method": "r²SCAN+rVV10", "program": "dft", "energy_above_hull_meV_per_atom": 52, "magnetic_order": "none"}, "notes_on_the_results": {"notes": ["Its lines under 50 cm⁻¹ aren't counted among the strongest, in the shares or in the efficiencies. They lie close to the laser's own line, and their areas go nearly as the inverse square of an unsure frequency. As calculated, and in percent of the strongest line above 50 cm⁻¹, the area is 14 at 46 cm⁻¹.", "In the vibration at 146 cm⁻¹, with the largest move of an atom taken as 0.1 Å, the first-order changes of length include +0.01 to +0.05 Å for Si–Te (2.51 to 2.52 Å long).", "With a least direct gap of only 0.97 eV in r²SCAN+rVV10, the Raman strengths are rough, and in our test a gap of 1.2 eV gave ZnO the wrong strongest line. They grow fast as a gap narrows, so any error in the gap shows in them, and a laser of 2.33 eV that is near the real gap, or above it, gives other strengths, by resonance.", "The remaining notes are on the crystal's structure and ground state.", "In a separate calculation of its elastic constants at 0 K, a strain lowered the structure's energy, so it came out mechanically unstable. These values are for it undistorted."]}, "run_times": {"this_property": ["r²SCAN+rVV10 finite-difference Γ-point phonons with their ground state (6 atoms, 120 k-points): 61 s on 16 vCPUs (AMD EPYC).", "r²SCAN DFPT permittivity and Born charges with their ground state (6 atoms, 120 k-points, further k-points of its own for the field's response): 25 s on 16 vCPUs (AMD EPYC).", "r²SCAN DFPT Raman tensors and χ⁽²⁾ with their ground state (6 atoms, 4×4×4 k-mesh, 7×7×7 k-mesh for the density and further k-points of its own for the field's response): 2.8 min on 16 vCPUs (AMD EPYC).", "Together these used 68 vCPU-minutes."]}}